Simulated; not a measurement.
{"series": "Knocking atoms off bare GaAs(110), along the normal", "what_changes": "the kicked atoms", "about": "These values are gathered from the members' own records, and the series may have further members that aren't given here. A pair of members is compared in the methods that have both. The methods disagree on it if two put it in opposite orders, each by more than any stated margin, and it's otherwise too close to tell if one is within that margin. Signs are counted likewise. A percentage is null where the mean size is within the margin. Agreement between methods doesn't show that they're right.", "quantities": [{"quantity": "the least kick that takes it off, in eV", "methods_and_checks": ["Molecular dynamics in r²SCAN in VASP, on few k-points, with each threshold found to within 3%. Where surfaces are compared, each has one site, chosen for its few bonds to the host, and beside a foreign atom if any is. It needn't be the easiest site. A group's atoms all get the same velocity, and the threshold for a recoil of just one of them could be quite different. A sample was searched again in other functionals. Three thresholds in r²SCAN were checked against electron-beam damage. A threshold's largest part is the energy to free an atom, which was checked by 24 elements' cohesive energies, without zero-point or spin–orbit terms. In r²SCAN those are a mean of 0.36 eV (6%) off, and the differences between elements 0.51 eV (25%), of which 94% have the right sign. The three thresholds meet the marks that were set beforehand, and those differences miss theirs, of 20%. Neither check has a surface of this sort, so it's unchecked."], "members": [{"member": "As from atom 54, with 3 bonds to Ga", "r²SCAN": 7.71}, {"member": "Ga from atom 48, with 3 bonds to As", "r²SCAN": 6.27}]}, {"quantity": "the frozen removal energy, in eV", "methods_and_checks": ["In VASP, on few k-points. The energy to take the kicked atoms far away with every atom frozen, theirs and the slab's, as single points on the r²SCAN structure. The slab and the free atoms are each neutral, and each the lowest that a few starting spins led to. The other methods start from r²SCAN's electronic states, and only rVV10 has long-range dispersion. Nothing relaxes, so it's more than a desorption energy. It can't be measured."], "members": [{"member": "As from atom 54, with 3 bonds to Ga", "r²SCAN": 5.75, "r²SCAN+rVV10": 5.92, "PBEsol": 5.91, "RPBE": 4.94, "HSE06": 5.7}, {"member": "Ga from atom 48, with 3 bonds to As", "r²SCAN": 5.77, "r²SCAN+rVV10": 5.96, "PBEsol": 5.97, "RPBE": 4.84, "HSE06": 5.75}], "agreement": {"margin": 0.1, "all methods": {"on_each_member's_sign": {"agree": 2, "disagree": 0}, "on_each_pair's_order": {"agree": 0, "disagree": 0, "too_close_to_tell": 1}}, "r²SCAN+rVV10 against r²SCAN": {"on_each_member's_sign": {"agree": 2, "disagree": 0}, "on_each_pair's_order": {"agree": 0, "disagree": 0, "too_close_to_tell": 1}, "mean_difference": 0.18, "mean_absolute_difference_as_percent_of_the_mean_size": 3.1, "mean_absolute_difference_in_changes_between_members_as_percent_of_their_mean_size": null}, "PBEsol against r²SCAN": {"on_each_member's_sign": {"agree": 2, "disagree": 0}, "on_each_pair's_order": {"agree": 0, "disagree": 0, "too_close_to_tell": 1}, "mean_difference": 0.18, "mean_absolute_difference_as_percent_of_the_mean_size": 3.1, "mean_absolute_difference_in_changes_between_members_as_percent_of_their_mean_size": null}, "RPBE against r²SCAN": {"on_each_member's_sign": {"agree": 2, "disagree": 0}, "on_each_pair's_order": {"agree": 0, "disagree": 0, "too_close_to_tell": 1}, "mean_difference": -0.87, "mean_absolute_difference_as_percent_of_the_mean_size": 15.1, "mean_absolute_difference_in_changes_between_members_as_percent_of_their_mean_size": null}, "HSE06 against r²SCAN": {"on_each_member's_sign": {"agree": 2, "disagree": 0}, "on_each_pair's_order": {"agree": 0, "disagree": 0, "too_close_to_tell": 1}, "mean_difference": -0.035, "mean_absolute_difference_as_percent_of_the_mean_size": 0.6, "mean_absolute_difference_in_changes_between_members_as_percent_of_their_mean_size": null}}}]}